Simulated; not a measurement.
{"formula": "LiCuMnO4", "space_group": "Imma", "property": "a calculation that gave no result", "of": {"calculation": "magnetocrystalline anisotropy", "settings": {"functional": "r2SCAN", "self-consistent": false}}, "method": {"name": "magnetocrystalline anisotropy, for the crystal as relaxed in r²SCAN+U (U = 3 eV on Cu and 1.7 eV on Mn)", "program": "dft"}, "notes": ["The remaining notes are on the crystal's structure and ground state.", "In our tests on ten oxides and oxychlorides of divalent Cu, the gap in r²SCAN with a U missed measured ones by 0.4 eV on average, and was from 1.0 too narrow to 0.4 too wide.", "r²SCAN+U can choose the wrong magnetic order, or give one to a crystal that really has none.", "Where Cu is beyond divalent, the gap and the moments can be false: r²SCAN with a U gave both to LaCuO₃, whose films are paramagnetic metals (Wang et al., arXiv:2504.07369, 2025)."], "structure": {"cell": {"a": 5.724, "b": 5.805, "c": 8.201}, "sites": [["Li", "4e", 0, 0.25, 0.6211], ["Cu", "4a", 0, 0, 0], ["Mn", "4c", 0.25, 0.25, 0.25], ["O", "8h", 0, 0.0312, 0.2434], ["O", "8i", 0.2316, 0.25, 0.0204]], "relaxed_in": "r²SCAN+U (U = 3 eV on Cu and 1.7 eV on Mn)", "starting_structure": "a calculated one from the Materials Project"}, "ground_state": {"method": "r²SCAN+U", "program": "dft", "energy_above_hull_meV_per_atom": 22, "magnetic_order": "ferrimagnetic"}, "notes_on_the_results": {"notes": ["The anisotropy is not settled, since the spins' response to spin–orbit coupling comes out unstable. An unstable response may be the method's fault, or the calculated collinear order may be no minimum."]}, "run_times": {"this_calculation": ["r²SCAN single point with force-theorem magnetic anisotropy, stopped by an error, 3 runs (14 atoms, 5×5×5 k-mesh, spin-polarised): 21 to 30 s each on 16 vCPUs (Intel Xeon), summing to 80 s."]}}